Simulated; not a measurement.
{"film": "amorphous Ga–Zn oxide (Ga:Zn = 1:1)", "defect": "one added H", "method": "Plane-wave PAW DFT in VASP 6.6.1, with the potentials In_d, Ga_d_GW, Zn, O and H, at 450 eV, in a periodic amorphous cell of about 72 metal atoms, made self-consistent at the one k-point (¼, ¼, ¼). Each run begins with a rough one in PBEsol, which in a charged cell gives a BRMIX warning, as it starts from neutral atoms. Every run is a single point at a structure that r²SCAN relaxed in our DFT code, in a cell that a learned potential had quenched. A defect's structure is a minimum from a search about one site. It needn't be the lowest there, nor its charge the stable one. The cell has one defect for about 100 O, and a uniform background cancels any charge. Its O are matched to the perfect film's by the least movement, which also names any vacant site, and a distance from the defect is from the nearest of that site and its H. r²SCAN and LAK are meta-GGAs, and HSE06 is a screened hybrid. A quadrupole coupling, as NMR sees it, is C_Q = eQV_zz/h, where V_zz is the largest principal value in size of the electric field gradient at the nucleus, with the atoms at rest and no spin. η is that tensor's asymmetry, from 0 to 1, and near 1 the sign of C_Q means little. Q is 2.85783 for ²H, −25.58 for ¹⁷O, 772 for ¹¹⁵In, 107 for ⁷¹Ga and 122 for ⁶⁷Zn, in mb (Pyykkö, Mol. Phys. 116, 1328, 2018), the last good to 8%. The cores are frozen, so their polarisation is left out. The atoms described are any H, any hydroxyl's O, the nearest metal to any H on metal and, where electrons are trapped, the nearby metal or pair of metals whose spheres gain most s electrons in r²SCAN. Beside an H, those must also match the metals that hold the electrons in our DFT code. If that leaves no O or no metal, the most changed one is added, which is that within 4 Å whose 1s level the defect moves most, up or down. In, Ga and Zn count as bonded to O within 2.65, 2.35 and 2.5 Å, and to H within 2.45, 2.2 and 2.25, and H to O within 1.3.", "film's_making": "The film is modelled by 8 cubic, periodic and stoichiometric cells of 162 atoms, with no surface and no hydrogen of their own. A learned potential cooled each from a melt, at 10 K/ps from 1,900 to 700 K, at no pressure. r²SCAN relaxed the cells to zero pressure, though a cube keeps a shear stress of about 1 GPa, and aged them: it put a vacancy (neutral, and +2) or a proton at each O, or a hydride beside each metal atom, relaxed, undid that and relaxed again, and kept any form that was over 0.04 eV lower with no O–O or metal–metal bond. A wider search can still find lower ones. A sputtered or ALD film isn't made so, and its structure may differ.", "known_errors": "Against PySCF's r²SCAN with all electrons in 11 small molecules, the gradients at In, Ga and Zn were on average 10 to 12% too small with the usual potentials, and 2 to 4% with semicore ones, which free the next s and p shells. With either they were about 4% too small at O, and 3% too large at H. In four cells of amorphous InGaZnO₄, semicore potentials raised In's by 10%, Ga's by 9% and Zn's by 4%. No value here is corrected for that. In five defects' cells with the usual potentials, a cutoff of 600 eV or four k-points moved an element's in r²SCAN by under 1% on average. No larger cell was tried, and no second code has repeated a film.", "lab_check": "Against seven measured couplings of Zn, Ga and O in crystalline oxides and hydroxides, r²SCAN's median miss was 20%, which misses our bar of 15%, LAK's 20% and HSE06's 18%. r²SCAN's were 20 to 26% too small at three Ga, 43% at the one Zn, and up to 17% too large at three O. With semicore potentials, which we tried afterwards, its median miss was 18%. We found none at In or H, or in a film.", "series": "Quadrupole couplings: added H atoms in amorphous Ga–Zn oxide (Ga:Zn = 1:1)", "cell": {"name": "cell 4, site 72", "atoms_with_no_defect": "Ga36 Zn36 O90", "side_Å": 12.64, "film's_density_g/cm³": 5.17}, "charge": "−1", "hydrogen_is": "a hydroxyl", "atoms_within_4_Å_of_the_defect_or_described_below,_by_their_numbers_in_this_cell,_xyz_in_Å": "H 162: 0.00 0.00 0.00; O 146: 0.29 0.93 0.10; O 111: 0.29 -1.68 0.13; Zn 68: 1.82 1.22 -1.06; Ga 30: -0.99 2.24 0.44; Ga 9: 1.43 -1.30 1.68; Zn 62: -1.31 -2.21 -0.90; O 96: -2.48 1.15 0.58; O 125: 2.31 -0.67 -1.68; Ga 19: 1.77 -2.28 -0.85; Ga 17: -2.99 -0.48 1.04; O 124: -0.15 -1.51 2.84; O 72: -0.23 -1.64 -2.76; O 99: -2.66 -1.01 -1.74; O 86: -2.41 -2.25 0.82; O 129: 0.99 1.78 -2.77; Zn 39: 1.09 -0.29 -3.40; O 130: -1.28 3.16 -1.14; O 117: 0.79 3.31 1.32; Ga 13: -1.69 -0.60 -3.25; O 101: 2.61 -2.57 0.77; O 105: 3.23 1.89 -0.03; Zn 56: 3.19 0.30 2.08; Ga 18: -1.33 -2.81 2.22; Ga 25: -0.90 0.01 3.84; O 93: -0.98 1.78 3.39", "about_this_form": ["Its H is bonded as at charge +1, and metals nearby trap the two further electrons. Except in Ga-rich films with no In, such forms nearly always lie over their site's form at +1 in HSE06, even with the Fermi level at the conduction edge.", "The film doesn't go back once this defect is undone, so its changes include a lasting rearrangement."], "nuclei": [{"nucleus": "²H of atom 162", "is": "a hydroxyl's H", "neighbours_(and_how_many_O_each_metal_has)": "nearest O at 0.983 and 1.71 Å; its O has Ga at 1.86 Å (5 O), Zn at 1.94 Å (4 O)", "C_Q_MHz": {"r²SCAN": 0.231, "LAK": 0.23, "HSE06": 0.232}, "η": {"r²SCAN": 0.06, "LAK": 0.06, "HSE06": 0.06}}, {"nucleus": "¹⁷O of atom 146", "is": "a hydroxyl's O", "neighbours_(and_how_many_O_each_metal_has)": "Ga at 1.86 Å (5 O), Zn at 1.94 Å (4 O); H at 0.983 Å", "from_the_defect_Å": 0.98, "in_the_perfect_film": "Ga at 1.85 Å (4 O), Ga at 1.89 Å (5 O), Zn at 1.96 Å (4 O)", "moved_from_there_Å": 0.43, "in_the_perfect_film_in_r²SCAN": {"C_Q_MHz": 5.8, "η": 0.68}, "C_Q_MHz": {"r²SCAN": 5.8, "LAK": 5.64, "HSE06": 5.98}, "η": {"r²SCAN": 0.87, "LAK": 0.97, "HSE06": 0.85}}, {"nucleus": "⁷¹Ga of atom 9", "is": "a metal with a share of the trapped electrons", "neighbours": "O at 1.96, 1.97 and 1.97 Å; nearest metal Zn at 2.41 Å", "from_the_defect_Å": 2.56, "in_the_perfect_film": "O at 1.82, 1.85, 1.86 and 1.88 Å; nearest metal Ga at 3.07 Å", "moved_from_there_Å": 0.86, "s_electrons_gained_in_r²SCAN": 0.14, "in_the_perfect_film_in_r²SCAN": {"C_Q_MHz": 9.5, "η": 0.95}, "C_Q_MHz": {"r²SCAN": 35.7, "LAK": 36.2, "HSE06": 36.5}, "η": {"r²SCAN": 0.54, "LAK": 0.58, "HSE06": 0.56}}, {"nucleus": "⁶⁷Zn of atom 56", "is": "a metal with a share of the trapped electrons", "neighbours": "O at 1.85 and 2.19 Å; nearest metal Ga at 2.41 Å", "from_the_defect_Å": 3.82, "in_the_perfect_film": "O at 1.87, 1.91, 2.00 and 2.28 Å; nearest metal Zn at 2.60 Å", "moved_from_there_Å": 0.44, "s_electrons_gained_in_r²SCAN": 0.1, "in_the_perfect_film_in_r²SCAN": {"C_Q_MHz": 37.2, "η": 0.71}, "C_Q_MHz": {"r²SCAN": -44.6, "LAK": -45.3, "HSE06": -46.9}, "η": {"r²SCAN": 0.81, "LAK": 0.81, "HSE06": 0.77}}], "other_atoms_within_4_Å": {"columns": "the atom (and its neighbours), its distance from the defect in Å, C_Q in MHz in the perfect film in r²SCAN, the same here in r²SCAN, LAK and HSE06, and η here in r²SCAN", "rows": ["O 111 (Ga2Zn) 1.71 3.91 3.85 3.66 4.00 0.50", "Zn 68 (4 O) 2.43 15.6 -22.5 -22.6 -23.4 0.76", "Ga 30 (5 O) 2.49 12.7 14.7 14.7 15.1 0.91", "Zn 62 (5 O, was 4 O) 2.72 19.2 -7.4 -7.6 -7.7 0.95", "O 96 (Ga2Zn) 2.80 -5.01 -4.97 -4.65 -5.17 0.28", "O 125 (Ga2Zn2, was Ga2Zn) 2.93 3.71 2.49 2.32 2.62 0.56", "Ga 19 (4 O) 3.01 18.0 -20.9 -20.9 -21.7 0.74", "Ga 17 (4 O) 3.20 -26.1 -25.7 -25.7 -26.8 0.99", "O 124 (Ga3) 3.22 5.28 4.46 4.23 4.62 0.10", "O 72 (GaZn3, was Ga2Zn) 3.22 4.77 3.39 3.19 3.50 0.82", "O 99 (Ga2Zn) 3.34 4.62 4.45 4.11 4.66 0.37", "O 86 (Ga2Zn2) 3.40 2.05 2.14 2.11 2.22 0.87", "O 129 (GaZn3) 3.44 3.71 -3.35 -3.19 -3.49 0.80", "Zn 39 (5 O, was 4 O) 3.59 -19.8 29.0 29.6 29.1 0.34", "O 130 (Ga2Zn) 3.59 5.21 5.09 4.79 5.23 0.30", "O 117 (Ga2Zn2) 3.65 1.63 2.17 2.03 2.24 0.66", "Ga 13 (5 O, was 4 O) 3.71 -10.2 12.8 12.8 13.2 0.83", "O 101 (Ga2Zn, was GaZn2) 3.74 5.00 3.25 2.99 3.38 0.58", "O 105 (GaZn2, was GaZn3) 3.74 4.40 4.58 4.24 4.71 0.41", "Ga 18 (4 O) 3.82 -16.0 13.7 13.9 14.3 0.84", "Ga 25 (5 O) 3.95 -17.2 -17.2 -17.4 -17.9 0.73", "O 93 (Ga2Zn) 3.95 -5.78 -5.59 -5.32 -5.82 0.43"]}, "run_times": ["r²SCAN ground state, with core levels and field gradients, in VASP, 2 runs (162 to 163 atoms): 352 to 411 s each on 16 vCPUs (AMD EPYC).", "LAK ground state, with core levels and field gradients, in VASP (163 atoms): 484 s on 16 vCPUs (Intel Xeon).", "HSE06 ground state, with core levels and field gradients, in VASP (163 atoms): 2,684 s on 16 vCPUs (Intel Xeon)."]}